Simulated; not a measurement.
{"material": "amorphous SiO₂/largely crystalline HfO₂ with an oxide layer of 75% Na and 25% Dy", "family": "dipole layers between amorphous silica and largely crystalline hafnia", "design": {"dopant": "Na", "codopant": "Dy", "share": 25}, "added_cations_1e14_per_cm2": {"Dy": 1.81, "Na": 5.44}, "method": "Learned potentials made this structure. NEP89 quenched the two films, and PET-MAD relaxed them, and then, with every mass set to 25 u, melted the middle of the stack at 5000 K, held it at 3200 K for 4.5 ps, cooled it to 1400 K in 9 ps and then to 100 K, and relaxed it. r²SCAN in our DFT code at 500 eV (PAW, Γ point, dipole correction) then relaxed it for up to 12 steps, towards 0.12 eV/Å. Atoms tagged 0 stayed where the potentials put them, and those tagged 2 moved as one body. The undoped stacks' and crystalline oxides' values were calculated beforehand in our DFT code, with the same PAW files. A threshold shift is the vacuum step of a blank, which is the same stack with a layer of HfO₂, less this stack's. The learned potential is poor for open 4f shells, so it melted Y in place of Dy, and only the DFT relaxation tells the two apart. There Dy is trivalent, with its 4f electrons held in the core, so their levels are left out of the gap.", "check_against_measurements": "This method missed its check: for six elements, differences between mean shifts were 0.32 V off, where 0.25 was allowed and predicting no change gives 0.44. That supports a large change's direction, and not its size. The other quantities are unchecked. Measured with Dy alone, in other stacks: about −0.25 V from a 1 nm cap, of which an unknown share reached the interface (Van Elshocht et al., Journal of Vacuum Science and Technology B 27, 209, 2009). No measured shift was compared for Na.", "limits": "There is no silicon channel, gate metal or fixed charge, and the layer was put at the interface by hand. The potentials have no explicit long-range electrostatics. PET-MAD's energies favour large dipoles more than r²SCAN's do, so it probably exaggerates differences between layers. The slab's free faces can set its gap. The melt's height is fixed by an assumed volume for each oxide, which the added thickness mostly repeats.", "note": "This is one small glass. Its step scatters from glass to glass by 0.6 to 1.2 V, depending on the layer, so only the mean of many is a prediction. A state's shares are as our DFT code divides it among the atoms, and another division would give other shares.", "caution": "Some of these results are doubtful; see the notes after them.", "zero_of_the_shifts": "The blank only adds HfO₂ to HfO₂, which should shift nothing, yet its vacuum step lies 0.26 ± 0.05 V from that of the stack with no layer, for an unknown cause. So the zero of these shifts is unsure by about that much, and those from the blank were mostly more negative than the measured ones.", "threshold_shift_of_all_cells_V": {"mean": -1.34, "standard_error": 0.082, "cells": 127, "mean_from_the_stack_with_no_layer": -1.087}, "r2SCAN": {"vacuum_step_hafnia_less_silica_eV": -1.166, "slab_gap_eV": 3.851, "highest_filled_state_shares": {"O": 0.94, "Si": 0.02, "Hf": 0.01, "Na": 0.01, "Dy": 0.02}, "lowest_empty_state_shares": {"O": 0.42, "Si": 0.0, "Hf": 0.58, "Na": 0.0, "Dy": 0.0}, "threshold_shift_V": -0.778, "largest_force_left_eV_per_angstrom": 0.068, "dopants": {"Dy": {"effective_coordination_number": 4.6, "oxygen_bond_angstrom": 2.235, "share_of_its_oxygens_on_Si": 0.9, "share_of_its_oxygens_on_Hf": 0.3}, "Na": {"effective_coordination_number": 3.74, "oxygen_bond_angstrom": 2.351, "share_of_its_oxygens_on_Si": 0.8, "share_of_its_oxygens_on_Hf": 0.3}}, "Si_O_Si_bridges": 41, "oxygens_on_one_Si": 14, "O_O_bonds": 0}, "structure_from_the_learned_potentials": {"cell_angstrom": [10.5, 10.5, 29.0], "elements": "O O O O O Si Si O Si Si Si Si O O O O O O Si O O O Si O Si Si O Si Si O O O O O O Si O O O O Si O O O O Si Si Si O O O Si Si Si O O O O O O O Si O O O Si O O Si Si O O Hf Hf O Hf Hf O Hf O O O O O Hf O O O O Hf O O Hf Hf Hf Hf Hf O Hf O O Hf Hf O O O O O O O O Hf O O Hf O Hf O O O O O Hf O O Hf O O O O O Hf O O O O Hf O Hf O O O Hf O O Na O O Na Na O Na O Na Dy Dy O Na", "tags": "11100010101011010011110001001100010111001110101101010011110111000111000021212112221112111112212111112221211122222222222121111112212221112112122211111111111111", "positions_angstrom": [[7.684, 0.317, 10.416], [1.421, 7.734, 10.197], [0.336, 8.099, 15.433], [3.056, 2.138, 5.546], [9.836, 2.84, 7.839], [6.588, 8.017, 8.795], [9.326, 4.784, 11.982], [6.633, 6.939, 7.591], [2.848, 8.234, 9.603], [5.746, 5.693, 7.103], [4.32, 3.295, 13.378], [9.728, 3.36, 6.284], [9.647, 9.131, 10.55], [4.144, 3.225, 15.025], [7.892, 8.933, 8.641], [1.618, 1.574, 12.291], [4.562, 0.267, 6.713], [6.863, 2.815, 7.779], [5.063, 7.493, 11.349], [10.223, 3.461, 11.771], [5.668, 4.043, 12.807], [6.227, 7.262, 10.19], [1.737, 2.535, 6.38], [1.404, 1.349, 7.456], [3.181, 6.99, 6.959], [0.835, 6.181, 10.239], [0.522, 5.616, 8.788], [4.098, 9.515, 7.58], [7.926, 0.695, 11.988], [4.019, 1.302, 17.882], [2.936, 9.624, 8.731], [5.341, 8.984, 8.469], [10.031, 4.957, 6.409], [9.515, 0.975, 12.172], [1.696, 6.51, 6.558], [0.23, 1.904, 11.611], [4.26, 6.197, 11.846], [7.319, 10.149, 13.077], [3.284, 7.019, 8.593], [5.412, 4.876, 8.465], [3.901, 4.446, 16.073], [0.522, 1.719, 9.966], [5.989, 8.089, 12.486], [1.871, 3.975, 7.148], [5.252, 5.36, 16.077], [6.883, 3.196, 6.184], [0.56, 9.709, 15.386], [2.771, 5.649, 12.286], [3.531, 8.483, 6.457], [1.842, 6.555, 13.202], [0.426, 2.668, 5.424], [6.143, 9.154, 13.758], [5.512, 3.273, 8.579], [0.095, 1.511, 8.411], [7.794, 4.518, 11.366], [4.223, 1.838, 12.806], [2.013, 5.285, 10.876], [9.942, 6.043, 11.062], [6.562, 4.777, 6.054], [0.58, 6.612, 17.863], [7.178, 2.103, 12.2], [8.79, 9.949, 9.531], [9.449, 0.382, 8.313], [4.343, 6.039, 6.379], [8.344, 2.953, 5.576], [6.581, 3.441, 11.582], [5.665, 3.064, 10.209], [3.878, 8.483, 10.826], [0.892, 5.282, 7.249], [4.426, 1.811, 6.337], [4.299, 2.592, 7.76], [5.72, 2.302, 5.489], [7.455, 1.796, 23.146], [0.456, 2.735, 19.439], [2.202, 0.653, 23.566], [0.447, 8.009, 19.426], [3.954, 1.803, 23.146], [7.45, 9.384, 17.863], [9.289, 0.231, 18.005], [2.199, 5.906, 23.574], [0.452, 3.056, 21.567], [9.202, 8.346, 23.515], [7.439, 4.394, 18.012], [4.11, 9.305, 17.866], [3.932, 2.694, 19.447], [5.707, 0.653, 23.569], [2.45, 5.184, 16.04], [3.886, 6.544, 18.011], [2.233, 1.63, 19.688], [7.517, 2.817, 19.407], [5.537, 4.213, 19.843], [0.45, 5.582, 21.759], [3.95, 7.056, 23.143], [2.216, 0.161, 18.122], [9.203, 9.714, 22.037], [5.629, 5.341, 18.164], [7.526, 8.262, 19.498], [9.033, 6.955, 19.248], [9.368, 5.343, 18.02], [9.215, 9.476, 19.891], [9.2, 5.904, 23.576], [0.451, 1.799, 23.146], [5.703, 9.718, 22.041], [5.714, 9.47, 19.921], [5.702, 5.909, 23.573], [2.308, 9.425, 19.841], [9.191, 1.668, 19.579], [2.277, 4.17, 19.866], [7.454, 0.331, 21.748], [5.701, 3.095, 23.521], [9.203, 3.091, 23.529], [2.201, 9.72, 22.037], [2.199, 8.348, 23.509], [0.451, 8.308, 21.556], [7.453, 7.054, 23.146], [0.451, 0.335, 21.751], [9.202, 4.464, 22.054], [7.461, 3.054, 21.567], [5.698, 8.349, 23.515], [9.049, 5.853, 16.187], [3.953, 8.308, 21.557], [0.477, 9.375, 18.055], [2.155, 5.46, 18.273], [3.93, 3.962, 17.704], [0.524, 1.374, 17.909], [5.74, 0.237, 18.291], [1.977, 10.354, 16.069], [7.457, 8.303, 21.559], [3.951, 5.581, 21.76], [2.182, 6.92, 19.758], [3.955, 0.334, 21.753], [5.702, 4.469, 22.051], [2.204, 3.094, 23.521], [6.673, 8.237, 14.944], [9.222, 4.161, 19.9], [5.732, 1.678, 19.735], [0.45, 7.056, 23.143], [7.404, 1.416, 17.834], [3.945, 8.05, 19.417], [9.201, 0.648, 23.567], [5.988, 6.979, 19.226], [7.454, 5.58, 21.76], [2.199, 4.467, 22.05], [3.954, 3.056, 21.564], [0.49, 4.094, 17.928], [8.556, 8.292, 15.977], [4.685, 9.769, 14.092], [3.056, 4.212, 12.956], [7.222, 5.742, 14.707], [3.149, 2.122, 10.77], [9.69, 10.376, 16.026], [0.62, 8.854, 12.099], [9.311, 5.389, 13.458], [4.536, 7.985, 15.927], [0.463, 6.084, 14.954], [2.863, 0.514, 13.952], [0.954, 10.022, 13.856], [8.244, 7.648, 11.552]]}, "structure_after_r2SCAN": {"cell_angstrom": [10.5, 10.5, 29.0], "elements": "O O O O O Si Si O Si Si Si Si O O O O O O Si O O O Si O Si Si O Si Si O O O O O O Si O O O O Si O O O O Si Si Si O O O Si Si Si O O O O O O O Si O O O Si O O Si Si O O Hf Hf O Hf Hf O Hf O O O O O Hf O O O O Hf O O Hf Hf Hf Hf Hf O Hf O O Hf Hf O O O O O O O O Hf O O Hf O Hf O O O O O Hf O O Hf O O O O O Hf O O O O Hf O Hf O O O Hf O O Na O O Na Na O Na O Na Dy Dy O Na", "tags": "11100010101011010011110001001100010111001110101101010011110111000111000021212112221112111112212111112221211122222222222121111112212221112112122211111111111111", "positions_angstrom": [[7.732, 0.333, 10.404], [1.452, 7.725, 10.208], [0.614, 8.054, 15.382], [3.056, 2.138, 5.546], [9.836, 2.84, 7.839], [6.588, 8.017, 8.795], [9.422, 4.776, 11.998], [6.633, 6.939, 7.591], [2.868, 8.237, 9.606], [5.746, 5.693, 7.103], [4.434, 3.294, 13.302], [9.728, 3.36, 6.284], [9.675, 9.117, 10.533], [4.329, 3.156, 14.951], [7.892, 8.933, 8.641], [1.704, 1.599, 12.272], [4.562, 0.267, 6.713], [6.863, 2.815, 7.779], [5.099, 7.504, 11.343], [10.312, 3.463, 11.748], [5.76, 4.078, 12.755], [6.243, 7.255, 10.18], [1.737, 2.535, 6.38], [1.404, 1.349, 7.456], [3.181, 6.99, 6.959], [0.886, 6.169, 10.236], [0.522, 5.616, 8.788], [4.098, 9.515, 7.58], [8.011, 0.711, 11.964], [4.405, 1.25, 17.814], [2.936, 9.624, 8.731], [5.341, 8.984, 8.469], [10.031, 4.957, 6.409], [9.598, 0.973, 12.158], [1.696, 6.51, 6.558], [0.309, 1.909, 11.6], [4.319, 6.188, 11.808], [7.422, 10.147, 13.038], [3.284, 7.019, 8.593], [5.412, 4.876, 8.465], [4.21, 4.387, 16.012], [0.554, 1.718, 9.952], [6.043, 8.088, 12.471], [1.871, 3.975, 7.148], [5.596, 5.24, 15.998], [6.883, 3.196, 6.184], [0.86, 9.655, 15.343], [2.841, 5.628, 12.245], [3.531, 8.483, 6.457], [1.92, 6.556, 13.141], [0.426, 2.668, 5.424], [6.274, 9.151, 13.728], [5.512, 3.273, 8.579], [0.095, 1.511, 8.411], [7.895, 4.531, 11.358], [4.342, 1.862, 12.664], [2.079, 5.258, 10.836], [10.013, 6.048, 11.085], [6.562, 4.777, 6.054], [0.947, 6.562, 17.796], [7.277, 2.125, 12.182], [8.808, 9.938, 9.52], [9.449, 0.382, 8.313], [4.343, 6.039, 6.379], [8.344, 2.953, 5.576], [6.673, 3.455, 11.552], [5.732, 3.07, 10.2], [3.912, 8.491, 10.821], [0.892, 5.282, 7.249], [4.426, 1.811, 6.337], [4.299, 2.592, 7.76], [5.72, 2.302, 5.489], [7.852, 1.719, 23.078], [0.842, 2.692, 19.365], [2.599, 0.575, 23.498], [0.83, 7.954, 19.358], [4.351, 1.726, 23.078], [7.838, 9.331, 17.801], [9.658, 0.187, 17.97], [2.596, 5.829, 23.506], [0.848, 2.979, 21.499], [9.599, 8.268, 23.447], [7.816, 4.324, 17.96], [4.477, 9.249, 17.81], [4.311, 2.628, 19.381], [6.104, 0.575, 23.501], [2.794, 5.189, 15.986], [4.274, 6.482, 17.957], [2.614, 1.564, 19.619], [7.895, 2.757, 19.342], [5.904, 4.144, 19.76], [0.846, 5.504, 21.691], [4.346, 6.979, 23.075], [2.59, 0.105, 18.064], [9.599, 9.636, 21.969], [6.005, 5.264, 18.08], [7.91, 8.203, 19.433], [9.424, 6.901, 19.231], [9.725, 5.307, 17.991], [9.6, 9.425, 19.825], [9.596, 5.827, 23.508], [0.848, 1.722, 23.078], [6.1, 9.64, 21.972], [6.103, 9.396, 19.849], [6.098, 5.831, 23.505], [2.694, 9.36, 19.774], [9.578, 1.622, 19.529], [2.66, 4.106, 19.798], [7.851, 0.254, 21.68], [6.098, 3.017, 23.452], [9.6, 3.014, 23.461], [2.598, 9.642, 21.969], [2.596, 8.27, 23.441], [0.848, 8.23, 21.488], [7.849, 6.976, 23.078], [0.848, 0.257, 21.683], [9.598, 4.386, 21.986], [7.858, 2.976, 21.499], [6.095, 8.271, 23.447], [9.31, 5.892, 16.199], [4.35, 8.231, 21.489], [0.862, 9.324, 17.993], [2.524, 5.415, 18.213], [4.257, 3.899, 17.631], [0.901, 1.331, 17.848], [6.125, 0.184, 18.226], [2.288, 10.297, 16.002], [7.854, 8.226, 21.491], [4.348, 5.503, 21.692], [2.566, 6.862, 19.69], [4.352, 0.257, 21.685], [6.099, 4.391, 21.983], [2.601, 3.016, 23.453], [6.848, 8.24, 14.896], [9.608, 4.106, 19.84], [6.116, 1.604, 19.675], [0.847, 6.978, 23.075], [7.79, 1.369, 17.782], [4.338, 7.988, 19.348], [9.598, 0.57, 23.499], [6.406, 6.903, 19.115], [7.851, 5.503, 21.691], [2.596, 4.389, 21.982], [4.351, 2.979, 21.496], [0.849, 4.054, 17.851], [8.796, 8.31, 15.874], [4.832, 9.787, 14.074], [3.146, 4.217, 12.959], [7.501, 5.722, 14.724], [3.179, 2.146, 10.705], [10.015, 10.343, 15.991], [0.642, 8.799, 12.119], [9.463, 5.346, 13.485], [4.709, 7.955, 15.865], [0.696, 6.028, 14.958], [3.048, 0.546, 13.898], [1.191, 9.994, 13.802], [8.269, 7.623, 11.508]]}, "notes_on_the_results": {"known_limit": "Where our DFT code holds a lanthanide's 4f shell in the core, it uses pslibrary's PAW files with an added f projector. That projector was set by agreement with VASP, so a repeat in VASP isn't wholly independent. "}, "run_times": ["melt and quench of 2 cells with the learned potential PET-MAD, 64 runs (158 atoms): 2,603 to 5,170 s each on 4 vCPUs (AMD EPYC, Intel Xeon).", "r²SCAN relaxation in our DFT code, 127 runs (158 atoms): 119 to 779 s each on 16 vCPUs (AMD EPYC, Intel Xeon).", "HSE06 single point in our DFT code, 4 runs (158 atoms): 431 to 1,361 s each on 16 vCPUs (AMD EPYC, Intel Xeon)."]}